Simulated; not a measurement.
{"formula": "C11H7N5", "space_group": "Cc", "property": "electric field gradients and quadrupole couplings", "method": {"name": "r²SCAN+rVV10", "program": "dft", "known_error": "In our tests on 74 crystals, 83 quadrupole couplings of various elements lay typically 10% from the measured ones, and within 25% four times in five, though small ones can be far off."}, "notes": ["The gradients are for atoms at rest. Vzz is the tensor's principal value of largest size. A coupling is the size of eQVzz/h, for the isotope's tabulated quadrupole moment Q (Stone, IAEA, INDC(NDS)-0833, 2021). A site's number counts its element's sites in the structure's order.", "Our tests had no ²H, and no ¹⁴N in a molecule. Where water or a CH₃, NH₃ or NH₄ group turns, a measured coupling is an average, and can be far smaller.", "The remaining notes are on the crystal's structure and ground state.", "In a crystal of molecules, the gap in r²SCAN+rVV10 was typically 35 to 45% narrower than by G₀W₀ in our tests."], "caution": "Some of these results are doubtful; see the notes after them.", "structure": {"cell": {"a": 10.009, "b": 14.553, "c": 7.102, "beta": 117.43}, "sites": [["C", "4a", 0, 0.0064, 0], ["C", "4a", 0.0119, 0.1629, 0.495], ["C", "4a", 0.0575, 0.094, 0.0058], ["C", "4a", 0.058, 0.3596, 0.9678], ["C", "4a", 0.0805, 0.0742, 0.5074], ["C", "4a", 0.0944, 0.2483, 0.499], ["C", "4a", 0.165, 0.4235, 0.9749], ["C", "4a", 0.2002, 0.1016, 0.0224], ["C", "4a", 0.2259, 0.0635, 0.5269], ["C", "4a", 0.2848, 0.023, 0.0347], ["C", "4a", 0.3042, 0.4062, 0.9808], ["H", "4a", 0.0229, 0.3081, 0.4741], ["H", "4a", 0.1327, 0.2473, 0.3777], ["H", "4a", 0.1955, 0.2554, 0.6517], ["H", "4a", 0.2474, 0.1693, 0.0273], ["H", "4a", 0.2914, 0.1237, 0.5338], ["H", "4a", 0.3966, 0.03, 0.0475], ["H", "4a", 0.4909, 0.346, 0.4967], ["N", "4a", 0.1463, 0.484, 0.4797], ["N", "4a", 0.2632, 0.4417, 0.4876], ["N", "4a", 0.3598, 0.4924, 0.9878], ["N", "4a", 0.3769, 0.3285, 0.9818], ["N", "4a", 0.4692, 0.1932, 0.461]], "relaxed_in": "r²SCAN+rVV10", "starting_structure": "a measured one from the Crystallography Open Database"}, "values": {"sites": {"C1": {"Vzz_1e21_V_per_m2": -3.13, "asymmetry": 0.1}, "C2": {"Vzz_1e21_V_per_m2": 4.0, "asymmetry": 0.38}, "C3": {"Vzz_1e21_V_per_m2": 2.7, "asymmetry": 0.47}, "C4": {"Vzz_1e21_V_per_m2": -3.35, "asymmetry": 0.01}, "C5": {"Vzz_1e21_V_per_m2": 2.02, "asymmetry": 0.42}, "C6": {"Vzz_1e21_V_per_m2": 1.02, "asymmetry": 0.52}, "C7": {"Vzz_1e21_V_per_m2": 0.99, "asymmetry": 0.65}, "C8": {"Vzz_1e21_V_per_m2": 3.77, "asymmetry": 0.06}, "C9": {"Vzz_1e21_V_per_m2": 3.42, "asymmetry": 0.27}, "C10": {"Vzz_1e21_V_per_m2": 3.15, "asymmetry": 0.07}, "C11": {"Vzz_1e21_V_per_m2": -2.17, "asymmetry": 0.12}, "H1": {"Vzz_1e21_V_per_m2": 2.83, "asymmetry": 0.03, "isotope": "2H", "quadrupole_coupling_size_MHz": 0.195, "highest_NQR_line_MHz": 0.148}, "H2": {"Vzz_1e21_V_per_m2": 2.78, "asymmetry": 0.04, "isotope": "2H", "quadrupole_coupling_size_MHz": 0.192, "highest_NQR_line_MHz": 0.146}, "H3": {"Vzz_1e21_V_per_m2": 2.68, "asymmetry": 0.03, "isotope": "2H", "quadrupole_coupling_size_MHz": 0.185, "highest_NQR_line_MHz": 0.141}, "H4": {"Vzz_1e21_V_per_m2": 2.75, "asymmetry": 0.05, "isotope": "2H", "quadrupole_coupling_size_MHz": 0.19, "highest_NQR_line_MHz": 0.145}, "H5": {"Vzz_1e21_V_per_m2": 2.79, "asymmetry": 0.06, "isotope": "2H", "quadrupole_coupling_size_MHz": 0.193, "highest_NQR_line_MHz": 0.148}, "H6": {"Vzz_1e21_V_per_m2": 2.81, "asymmetry": 0.06, "isotope": "2H", "quadrupole_coupling_size_MHz": 0.194, "highest_NQR_line_MHz": 0.148}, "H7": {"Vzz_1e21_V_per_m2": 2.74, "asymmetry": 0.06, "isotope": "2H", "quadrupole_coupling_size_MHz": 0.19, "highest_NQR_line_MHz": 0.145}, "N1": {"Vzz_1e21_V_per_m2": -9.9, "asymmetry": 0.1, "Vzz_axis": "at 63° to its shortest bond (to N)", "isotope": "14N", "quadrupole_coupling_size_MHz": 4.89, "highest_NQR_line_MHz": 3.79}, "N2": {"Vzz_1e21_V_per_m2": 8.72, "asymmetry": 0.83, "Vzz_axis": "at 46° to its shortest bond (to N)", "isotope": "14N", "quadrupole_coupling_size_MHz": 4.31, "highest_NQR_line_MHz": 4.13}, "N3": {"Vzz_1e21_V_per_m2": -4.56, "asymmetry": 0.72, "Vzz_axis": "at 89° to its shortest bond (to C)", "isotope": "14N", "quadrupole_coupling_size_MHz": 2.25, "highest_NQR_line_MHz": 2.09}, "N4": {"Vzz_1e21_V_per_m2": -8.7, "asymmetry": 0.06, "Vzz_axis": "at 54° to its shortest bond (to C)", "isotope": "14N", "quadrupole_coupling_size_MHz": 4.3, "highest_NQR_line_MHz": 3.29}, "N5": {"Vzz_1e21_V_per_m2": -8.0, "asymmetry": 0.34, "Vzz_axis": "towards a neighbouring C", "isotope": "14N", "quadrupole_coupling_size_MHz": 3.95, "highest_NQR_line_MHz": 3.3}}}, "ground_state": {"method": "r²SCAN+rVV10", "program": "dft", "energy_above_hull_meV_per_atom": 277, "magnetic_order": "none"}, "notes_on_the_results": {"notes": ["By Löwdin's projections, N1's p orbital along the axis of Vzz holds 1.55 electrons, and the two across it 1.07 each on average; N2's p orbital along the axis of Vzz holds 0.91 electrons, and the two across it 1.34 each on average; N4's p orbital along the axis of Vzz holds 1.60 electrons, and the two across it 1.16 each on average. These counts move charge from anions to cations, so they compare only between sites with like neighbours, and to about 0.03 electron. In our tests such counts followed large changes of a gradient, but not always those of about 10%.", "Where the asymmetry is near 1, Vzz's sign and axis say little.", "The remaining notes are on the crystal's structure and ground state.", "Its volume ends 5% smaller than in the measured structure from which it began. The calculation leaves out thermal and zero-point expansion."]}, "run_times": {"this_property": ["r²SCAN+rVV10 single point with electric field gradients (46 atoms, 90 k-points): 22 s on 16 vCPUs (AMD EPYC).", "r²SCAN+rVV10 single point (46 atoms, 90 k-points): 32 s on 16 vCPUs (AMD EPYC).", "Together these used 14 vCPU-minutes."]}}